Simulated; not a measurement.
{"material": "amorphous Mg₀.₆Al₀.₄O₁.₂ on Si", "family": "amorphous insulators on silicon, germanium and other cubic channels", "design": {"channel": "Si", "host": "Mg", "guest": "Al", "share": 0.4, "nitrogen": 0}, "what": "one periodic stack of amorphous Mg₀.₆Al₀.₄O₁.₂ and Si(001), with two interfaces", "formula": "Al26Mg39O94Si88", "method": "A stack is periodic, with two abrupt interfaces on Si(001), and has no native oxide, interlayer, hydrogen or fixed charge. The insulator has just enough extra anions to take the electrons of the faces' cut bonds. The insulator was melted and quenched between the faces by the learned potential PET-MAD, with every mass set to 25 u, under restraints that keep the channel whole, its back bonds free of anions, the anions apart and the film unpolarised. Then r²SCAN relaxed it for up to about eight steps at one k-point, with the channel's inner planes held, and lined up the two sides by the potentials at their atoms. The insulator's edges are medians over 6 cells of the glass alone, which PET-MAD quenched and r²SCAN relaxed. They are from PBE0 with 1/ε∞ of exact exchange, in one snapshot of PET-MAD's zero-point and 300 K vibrations. The channel's edges are HSE06's at r²SCAN's lattice, with the valence edge raised as spin–orbit coupling raises r²SCAN's. The code is our DFT code, but for the channel's lattice and spin–orbit shift and the glass's ε∞, which are VASP's.", "check_against_measurements": {"summary": "This method failed its check, against internal photoemission from one group on 12 channels and photoemission from seven groups on silicon. Between channels, a change in the insulator's conduction edge over the channel's valence edge was 0.68 eV off (root mean square), where 0.5 was allowed and predicting no change gives 0.70. A change of insulator was 0.69 eV off for electrons, against 0.64, and 0.87 for holes, against 0.92. Without silica, both were about twice as far off as predicting no change. Against internal photoemission, the conduction edges of insulators other than silica lay 0.5 eV too low on silicon, on average, and 0.5 eV too high on germanium. Barriers for holes were 0.7 eV too high on average, and Al₂O₃'s and HfO₂'s on silicon 0.9 to 2.3 eV too high. Nine of the alloy channels weren't compared, SiGe among them. The channel's gap, which the barrier for electrons subtracts, is unchecked, as are the density, the permittivity and the bonds.", "properties": {}}, "caveats": ["The potential feels no long-range field, and it sets where the ions near the interface end up, and so the interface's dipole. Melting eight pairs again in r²SCAN moved their mean barriers by up to 0.7 eV, and the standard errors leave that out.", "A stack has a gap if r²SCAN gives it over 0.3 eV at its one k-point. The others are averaged in, and the mean is unsound if they are the majority.", "By our own rule, a cell is partly crystallised if its cations' strongest Bragg peak is over half a perfect crystal's. Glassy ones have 0.15 to 0.4 of it, and some lie between.", "The hybrid's gaps of these glasses can miss those of real films by about 2 eV either way. Silica's is 9.9 eV against a measured 8.9 (Afanas'ev and Stesmans, 2000)."], "against_photoemission": "This very pair wasn't compared. In the check's MgO on Si, the insulator's conduction edge over the channel's valence edge is 0.80 eV below one group's measured value, and the barrier for holes is 0.31 eV above what follows from that group's gap of the insulator. This design may miss by another amount.", "this_stack": {"electron_barrier_ev": 2.343, "hole_barrier_ev": 2.939, "r2scan_gap_at_one_k_point_ev": 0.033}, "mean_of_all_stacks": {"electron_barrier_ev": 1.496, "hole_barrier_ev": 3.786, "percent_with_a_gap": 90.0}, "partly_crystallised": false, "strongest_bragg_peak_of_the_cations": 0.174, "mean_atom_of_the_channel_faces": {"bonds_to_insulator_anions": 1.875, "bonds_to_insulator_cations": 0.0, "bonds_along_the_face": 0.125, "share_with_under_four_bonds": 0.0}, "largest_force_left_ev_angstrom": 0.11, "quench_ps": 14.1, "structure_from_learned_potential": {"lattice_angstrom": [[10.88, 0.0, 0.0], [0.0, 10.88, 0.0], [0.0, 0.0, 31.455]], "sites_fractional": [["Si", 0.9922, 0.9805, 0.4314], ["Si", 0.2829, 0.2761, 0.4454], ["Si", 0.0079, 0.5318, 0.439], ["Si", 0.2261, 0.7301, 0.4376], ["Si", 0.5209, 0.0164, 0.4304], ["Si", 0.7368, 0.2143, 0.429], ["Si", 0.5047, 0.4641, 0.4318], ["Si", 0.7753, 0.7835, 0.4318], ["Si", 0.1265, 0.3779, 0.3997], ["Si", 0.3736, 0.1324, 0.3936], ["Si", 0.1283, 0.8671, 0.3892], ["Si", 0.3815, 0.6212, 0.3963], ["Si", 0.628, 0.3574, 0.3853], ["Si", 0.8833, 0.1172, 0.3874], ["Si", 0.6297, 0.8792, 0.3874], ["Si", 0.8765, 0.6309, 0.3903], ["Si", 0.0066, 0.2559, 0.3491], ["Si", 0.2521, 0.0018, 0.3484], ["Si", 0.0, 0.75, 0.345], ["Si", 0.2504, 0.4999, 0.3505], ["Si", 0.4944, 0.2436, 0.3444], ["Si", 0.7526, 0.0012, 0.344], ["Si", 0.4986, 0.748, 0.3483], ["Si", 0.7514, 0.4997, 0.3472], ["Si", 0.125, 0.125, 0.3026], ["Si", 0.375, 0.375, 0.3026], ["Si", 0.125, 0.625, 0.3026], ["Si", 0.375, 0.875, 0.3026], ["Si", 0.625, 0.125, 0.3026], ["Si", 0.875, 0.375, 0.3026], ["Si", 0.625, 0.625, 0.3026], ["Si", 0.875, 0.875, 0.3026], ["Si", 0.0, 0.0, 0.2594], ["Si", 0.25, 0.25, 0.2594], ["Si", 0.0, 0.5, 0.2594], ["Si", 0.25, 0.75, 0.2594], ["Si", 0.5, 0.0, 0.2594], ["Si", 0.75, 0.25, 0.2594], ["Si", 0.5, 0.5, 0.2594], ["Si", 0.75, 0.75, 0.2594], ["Si", 0.125, 0.375, 0.2162], ["Si", 0.375, 0.125, 0.2162], ["Si", 0.125, 0.875, 0.2162], ["Si", 0.375, 0.625, 0.2162], ["Si", 0.625, 0.375, 0.2162], ["Si", 0.875, 0.125, 0.2162], ["Si", 0.625, 0.875, 0.2162], ["Si", 0.875, 0.625, 0.2162], ["Si", 0.0, 0.25, 0.1729], ["Si", 0.25, 0.0, 0.1729], ["Si", 0.0, 0.75, 0.1729], ["Si", 0.25, 0.5, 0.1729], ["Si", 0.5, 0.25, 0.1729], ["Si", 0.75, 0.0, 0.1729], ["Si", 0.5, 0.75, 0.1729], ["Si", 0.75, 0.5, 0.1729], ["Si", 0.125, 0.125, 0.1297], ["Si", 0.375, 0.375, 0.1297], ["Si", 0.125, 0.625, 0.1297], ["Si", 0.375, 0.875, 0.1297], ["Si", 0.625, 0.125, 0.1297], ["Si", 0.875, 0.375, 0.1297], ["Si", 0.625, 0.625, 0.1297], ["Si", 0.875, 0.875, 0.1297], ["Si", 0.9981, 0.0063, 0.0856], ["Si", 0.2465, 0.253, 0.0837], ["Si", 0.9954, 0.504, 0.0861], ["Si", 0.2501, 0.7504, 0.0893], ["Si", 0.5006, 0.0033, 0.0873], ["Si", 0.7484, 0.2527, 0.0871], ["Si", 0.4998, 0.5007, 0.085], ["Si", 0.7479, 0.7518, 0.0845], ["Si", 0.1164, 0.383, 0.0402], ["Si", 0.3792, 0.1261, 0.043], ["Si", 0.1346, 0.8816, 0.0476], ["Si", 0.372, 0.6319, 0.0445], ["Si", 0.6293, 0.3768, 0.0423], ["Si", 0.8753, 0.1376, 0.042], ["Si", 0.6294, 0.8881, 0.0425], ["Si", 0.8694, 0.6233, 0.0403], ["Si", 0.9515, 0.302, 0.9982], ["Si", 0.277, 0.9784, 0.0002], ["Si", 0.0163, 0.7507, 0.0065], ["Si", 0.2191, 0.5389, 0.0007], ["Si", 0.5192, 0.2355, 0.9992], ["Si", 0.7357, 0.0343, 0.9966], ["Si", 0.4862, 0.7737, 0.0036], ["Si", 0.7817, 0.4612, 0.9955], ["O", 0.3977, 0.8901, 0.65], ["O", 0.8038, 0.7889, 0.8997], ["O", 0.4697, 0.5066, 0.5393], ["Mg", 0.6902, 0.0375, 0.7213], ["O", 0.1238, 0.6227, 0.4569], ["Al", 0.9314, 0.9176, 0.5621], ["O", 0.8599, 0.7693, 0.7234], ["O", 0.2525, 0.2398, 0.4947], ["O", 0.3779, 0.8712, 0.9871], ["Al", 0.6675, 0.017, 0.8119], ["Mg", 0.544, 0.1472, 0.579], ["O", 0.0426, 0.5817, 0.5637], ["O", 0.4594, 0.2955, 0.9585], ["Al", 0.4502, 0.6473, 0.5648], ["O", 0.1858, 0.307, 0.729], ["Al", 0.83, 0.1821, 0.6738], ["O", 0.9708, 0.8359, 0.9689], ["O", 0.5238, 0.768, 0.5357], ["O", 0.142, 0.2162, 0.654], ["Mg", 0.9614, 0.6235, 0.7415], ["O", 0.5458, 0.6191, 0.6097], ["O", 0.6269, 0.1359, 0.986], ["O", 0.3214, 0.5108, 0.6517], ["Mg", 0.6099, 0.6258, 0.5036], ["O", 0.9484, 0.1616, 0.807], ["O", 0.7825, 0.0084, 0.7714], ["O", 0.66, 0.5972, 0.7689], ["O", 0.1004, 0.2188, 0.8746], ["Mg", 0.9783, 0.1544, 0.5175], ["Al", 0.8229, 0.2575, 0.8187], ["Mg", 0.1453, 0.6317, 0.9189], ["Mg", 0.712, 0.6637, 0.7119], ["O", 0.0572, 0.0405, 0.473], ["Mg", 0.5418, 0.2264, 0.6675], ["O", 0.6915, 0.219, 0.701], ["Mg", 0.1698, 0.9438, 0.7674], ["Al", 0.6855, 0.8614, 0.8719], ["O", 0.5047, 0.527, 0.9011], ["O", 0.5542, 0.3958, 0.8384], ["O", 0.1473, 0.6357, 0.7747], ["O", 0.9285, 0.2737, 0.7058], ["O", 0.8965, 0.6524, 0.8035], ["Mg", 0.8459, 0.8346, 0.7833], ["O", 0.0136, 0.4296, 0.635], ["O", 0.1669, 0.7191, 0.6395], ["Mg", 0.3724, 0.328, 0.7344], ["Mg", 0.2149, 0.5695, 0.6064], ["O", 0.7395, 0.4811, 0.9471], ["O", 0.2111, 0.0394, 0.9609], ["O", 0.4539, 0.9453, 0.4685], ["O", 0.0377, 0.7537, 0.8902], ["Mg", 0.2793, 0.8358, 0.6068], ["Mg", 0.8968, 0.6499, 0.8694], ["O", 0.2918, 0.8276, 0.8051], ["Mg", 0.2335, 0.6294, 0.6902], ["Al", 0.3951, 0.8946, 0.7078], ["O", 0.9881, 0.2594, 0.9482], ["Mg", 0.7042, 0.1347, 0.5129], ["Al", 0.3667, 0.0634, 0.7914], ["Mg", 0.3495, 0.3696, 0.5338], ["O", 0.6731, 0.1914, 0.8065], ["O", 0.3183, 0.9571, 0.5504], ["O", 0.5163, 0.377, 0.6339], ["Al", 0.4549, 0.9169, 0.523], ["O", 0.679, 0.2655, 0.5572], ["O", 0.1153, 0.6477, 0.9858], ["O", 0.7167, 0.7513, 0.478], ["O", 0.8485, 0.0322, 0.6913], ["Al", 0.4837, 0.527, 0.6524], ["O", 0.6167, 0.493, 0.4643], ["Al", 0.94, 0.8649, 0.9156], ["Al", 0.1723, 0.4665, 0.7566], ["O", 0.1026, 0.0535, 0.7232], ["Mg", 0.8175, 0.1071, 0.9021], ["Mg", 0.3214, 0.3177, 0.6281], ["O", 0.7442, 0.5607, 0.8624], ["O", 0.7707, 0.4193, 0.618], ["O", 0.5014, 0.9963, 0.8086], ["Mg", 0.0978, 0.1165, 0.9266], ["Mg", 0.0141, 0.7357, 0.6079], ["Mg", 0.668, 0.4246, 0.8903], ["Mg", 0.7711, 0.4231, 0.4971], ["O", 0.6844, 0.8422, 0.8161], ["O", 0.3945, 0.3801, 0.4557], ["O", 0.3684, 0.2173, 0.6852], ["Al", 0.2171, 0.1548, 0.703], ["O", 0.7977, 0.2556, 0.4749], ["Mg", 0.9396, 0.0913, 0.7459], ["Mg", 0.1594, 0.6842, 0.5249], ["Mg", 0.8554, 0.8645, 0.6676], ["O", 0.2971, 0.6867, 0.5685], ["O", 0.5834, 0.0126, 0.5372], ["Mg", 0.6142, 0.4425, 0.5811], ["Al", 0.4404, 0.5093, 0.8502], ["O", 0.8044, 0.0088, 0.9528], ["Al", 0.8704, 0.5086, 0.6496], ["Al", 0.065, 0.3471, 0.6854], ["Al", 0.0476, 0.4207, 0.5778], ["O", 0.8441, 0.0269, 0.5314], ["O", 0.0915, 0.0806, 0.5594], ["O", 0.2088, 0.4033, 0.5768], ["O", 0.0841, 0.5062, 0.7105], ["Al", 0.5603, 0.9324, 0.6513], ["O", 0.5469, 0.7937, 0.884], ["O", 0.396, 0.2268, 0.7914], ["O", 0.5784, 0.0822, 0.6336], ["O", 0.5471, 0.3777, 0.7503], ["O", 0.8719, 0.1814, 0.6207], ["O", 0.9841, 0.0131, 0.8912], ["O", 0.9228, 0.5167, 0.4812], ["Al", 0.766, 0.5515, 0.8072], ["O", 0.0411, 0.4783, 0.8877], ["O", 0.7067, 0.022, 0.8673], ["O", 0.3136, 0.4019, 0.8653], ["O", 0.4377, 0.6186, 0.8047], ["O", 0.8694, 0.6623, 0.6342], ["O", 0.6324, 0.1127, 0.4503], ["O", 0.2303, 0.6294, 0.8627], ["Mg", 0.8847, 0.6364, 0.5315], ["O", 0.3291, 0.7548, 0.7245], ["Al", 0.5482, 0.2898, 0.7983], ["Al", 0.1732, 0.4852, 0.8524], ["O", 0.3256, 0.0156, 0.7385], ["Al", 0.5123, 0.542, 0.7533], ["O", 0.2146, 0.0779, 0.8165], ["O", 0.2474, 0.7957, 0.4832], ["O", 0.0558, 0.8221, 0.5439], ["Al", 0.9884, 0.326, 0.8943], ["O", 0.3879, 0.2319, 0.5743], ["Mg", 0.3844, 0.4181, 0.9259], ["Mg", 0.2603, 0.1353, 0.5502], ["O", 0.5422, 0.589, 0.6992], ["O", 0.8078, 0.3972, 0.7915], ["O", 0.8226, 0.5165, 0.703], ["O", 0.9676, 0.9188, 0.6175], ["O", 0.5691, 0.6964, 0.9732], ["O", 0.2537, 0.5049, 0.9525], ["O", 0.8847, 0.8812, 0.4462], ["Mg", 0.1611, 0.9378, 0.5134], ["Mg", 0.1317, 0.7664, 0.8342], ["O", 0.9427, 0.3209, 0.5515], ["O", 0.836, 0.282, 0.8764], ["O", 0.8211, 0.7908, 0.5594], ["Al", 0.3027, 0.6866, 0.7758], ["Al", 0.8162, 0.2933, 0.587], ["Mg", 0.2351, 0.2576, 0.83], ["Mg", 0.7168, 0.7052, 0.6031], ["Mg", 0.4796, 0.8152, 0.827], ["Al", 0.0481, 0.0614, 0.8363], ["O", 0.6834, 0.8335, 0.6442], ["O", 0.73, 0.5475, 0.5424], ["O", 0.1447, 0.4017, 0.8065], ["O", 0.5518, 0.9358, 0.709], ["Mg", 0.0326, 0.0953, 0.6202], ["O", 0.0303, 0.9132, 0.8079], ["Mg", 0.7097, 0.8813, 0.5239], ["Mg", 0.7516, 0.373, 0.7312], ["Mg", 0.6175, 0.6586, 0.9167], ["O", 0.3332, 0.5082, 0.7451]]}, "structure_after_r2scan": {"lattice_angstrom": [[10.88, 0.0, 0.0], [0.0, 10.88, 0.0], [0.0, 0.0, 31.455]], "sites_fractional": [["Si", 0.9888, 0.9778, 0.4301], ["Si", 0.282, 0.2726, 0.4432], ["Si", 0.0058, 0.5288, 0.4372], ["Si", 0.2235, 0.7282, 0.4364], ["Si", 0.5176, 0.0114, 0.4291], ["Si", 0.7329, 0.21, 0.4279], ["Si", 0.5044, 0.4613, 0.4298], ["Si", 0.7719, 0.7804, 0.4304], ["Si", 0.1251, 0.3747, 0.3986], ["Si", 0.3716, 0.1287, 0.3924], ["Si", 0.1271, 0.8659, 0.3883], ["Si", 0.3812, 0.6208, 0.396], ["Si", 0.6282, 0.3553, 0.3839], ["Si", 0.8814, 0.1163, 0.3864], ["Si", 0.6275, 0.8764, 0.386], ["Si", 0.8738, 0.6282, 0.3891], ["Si", 0.0053, 0.2545, 0.3484], ["Si", 0.2505, 0.0, 0.3476], ["Si", 0.9984, 0.7487, 0.3448], ["Si", 0.2496, 0.4991, 0.3503], ["Si", 0.4929, 0.2417, 0.344], ["Si", 0.7509, 0.9998, 0.3436], ["Si", 0.4968, 0.7464, 0.3475], ["Si", 0.7502, 0.4981, 0.3463], ["Si", 0.125, 0.125, 0.3026], ["Si", 0.375, 0.375, 0.3026], ["Si", 0.125, 0.625, 0.3026], ["Si", 0.375, 0.875, 0.3026], ["Si", 0.625, 0.125, 0.3026], ["Si", 0.875, 0.375, 0.3026], ["Si", 0.625, 0.625, 0.3026], ["Si", 0.875, 0.875, 0.3026], ["Si", 0.0, 0.0, 0.2594], ["Si", 0.25, 0.25, 0.2594], ["Si", 0.0, 0.5, 0.2594], ["Si", 0.25, 0.75, 0.2594], ["Si", 0.5, 0.0, 0.2594], ["Si", 0.75, 0.25, 0.2594], ["Si", 0.5, 0.5, 0.2594], ["Si", 0.75, 0.75, 0.2594], ["Si", 0.125, 0.375, 0.2162], ["Si", 0.375, 0.125, 0.2162], ["Si", 0.125, 0.875, 0.2162], ["Si", 0.375, 0.625, 0.2162], ["Si", 0.625, 0.375, 0.2162], ["Si", 0.875, 0.125, 0.2162], ["Si", 0.625, 0.875, 0.2162], ["Si", 0.875, 0.625, 0.2162], ["Si", 0.0, 0.25, 0.1729], ["Si", 0.25, 0.0, 0.1729], ["Si", 0.0, 0.75, 0.1729], ["Si", 0.25, 0.5, 0.1729], ["Si", 0.5, 0.25, 0.1729], ["Si", 0.75, 0.0, 0.1729], ["Si", 0.5, 0.75, 0.1729], ["Si", 0.75, 0.5, 0.1729], ["Si", 0.125, 0.125, 0.1297], ["Si", 0.375, 0.375, 0.1297], ["Si", 0.125, 0.625, 0.1297], ["Si", 0.375, 0.875, 0.1297], ["Si", 0.625, 0.125, 0.1297], ["Si", 0.875, 0.375, 0.1297], ["Si", 0.625, 0.625, 0.1297], ["Si", 0.875, 0.875, 0.1297], ["Si", 0.9977, 0.0061, 0.0856], ["Si", 0.2445, 0.254, 0.084], ["Si", 0.9943, 0.5048, 0.0853], ["Si", 0.2492, 0.7517, 0.0887], ["Si", 0.4994, 0.003, 0.0871], ["Si", 0.7464, 0.2529, 0.0869], ["Si", 0.4991, 0.5007, 0.0851], ["Si", 0.7492, 0.7499, 0.0844], ["Si", 0.1131, 0.3802, 0.0395], ["Si", 0.3745, 0.1255, 0.0437], ["Si", 0.1306, 0.8802, 0.0467], ["Si", 0.3688, 0.6284, 0.0446], ["Si", 0.6264, 0.3769, 0.0419], ["Si", 0.874, 0.1367, 0.0422], ["Si", 0.6293, 0.8859, 0.0435], ["Si", 0.8679, 0.6226, 0.0383], ["Si", 0.9466, 0.3, 0.9973], ["Si", 0.275, 0.977, 0.9999], ["Si", 0.0173, 0.7479, 0.004], ["Si", 0.2177, 0.534, 1.0], ["Si", 0.5162, 0.2317, 0.9998], ["Si", 0.7331, 0.0327, 0.9976], ["Si", 0.4832, 0.7725, 0.0042], ["Si", 0.7783, 0.4584, 0.9943], ["O", 0.3953, 0.8812, 0.6491], ["O", 0.8068, 0.7739, 0.8972], ["O", 0.4669, 0.5021, 0.5363], ["Mg", 0.6868, 0.029, 0.7215], ["O", 0.1218, 0.6196, 0.4537], ["Al", 0.9201, 0.9062, 0.5607], ["O", 0.8534, 0.7593, 0.7217], ["O", 0.2544, 0.2347, 0.4923], ["O", 0.3776, 0.8709, 0.9874], ["Al", 0.6603, 0.0, 0.8118], ["Mg", 0.5405, 0.1418, 0.5787], ["O", 0.0401, 0.5743, 0.5614], ["O", 0.4589, 0.2854, 0.9578], ["Al", 0.4466, 0.6403, 0.5636], ["O", 0.1786, 0.2987, 0.7265], ["Al", 0.8287, 0.1705, 0.6729], ["O", 0.9768, 0.8297, 0.9647], ["O", 0.5199, 0.7628, 0.5343], ["O", 0.1368, 0.2081, 0.6516], ["Mg", 0.9564, 0.6137, 0.7395], ["O", 0.5421, 0.6082, 0.6081], ["O", 0.6215, 0.1299, 0.9881], ["O", 0.318, 0.5011, 0.6491], ["Mg", 0.6069, 0.6183, 0.5028], ["O", 0.9434, 0.1438, 0.8054], ["O", 0.7752, 0.9887, 0.7713], ["O", 0.6589, 0.5797, 0.7675], ["O", 0.0952, 0.2085, 0.8739], ["Mg", 0.9736, 0.1469, 0.5175], ["Al", 0.8179, 0.2399, 0.817], ["Mg", 0.1508, 0.6222, 0.9169], ["Mg", 0.7065, 0.6509, 0.7115], ["O", 0.0528, 0.0375, 0.4716], ["Mg", 0.5378, 0.2186, 0.6683], ["O", 0.6901, 0.2076, 0.7001], ["Mg", 0.171, 0.9266, 0.7645], ["Al", 0.6823, 0.8424, 0.8715], ["O", 0.4995, 0.5111, 0.9002], ["O", 0.5496, 0.3825, 0.8366], ["O", 0.1423, 0.6251, 0.7739], ["O", 0.9224, 0.2749, 0.7008], ["O", 0.8929, 0.6364, 0.8014], ["Mg", 0.8345, 0.8144, 0.7828], ["O", 0.0144, 0.4257, 0.6324], ["O", 0.1641, 0.7105, 0.638], ["Mg", 0.3638, 0.3167, 0.7344], ["Mg", 0.2098, 0.5609, 0.6049], ["O", 0.7303, 0.4794, 0.9462], ["O", 0.2092, 0.0366, 0.9603], ["O", 0.4511, 0.9386, 0.4667], ["O", 0.0402, 0.7364, 0.8862], ["Mg", 0.277, 0.8271, 0.6069], ["Mg", 0.8975, 0.6283, 0.8679], ["O", 0.2891, 0.8108, 0.8035], ["Mg", 0.2306, 0.6186, 0.6887], ["Al", 0.3938, 0.8837, 0.7073], ["O", 0.9823, 0.2543, 0.9475], ["Mg", 0.7004, 0.1275, 0.5123], ["Al", 0.3624, 0.05, 0.7912], ["Mg", 0.3466, 0.3652, 0.5336], ["O", 0.6674, 0.1752, 0.805], ["O", 0.3128, 0.9507, 0.549], ["O", 0.5145, 0.3675, 0.6327], ["Al", 0.4481, 0.911, 0.5217], ["O", 0.6762, 0.2582, 0.556], ["O", 0.1177, 0.6445, 0.9845], ["O", 0.709, 0.7475, 0.4754], ["O", 0.8467, 0.0216, 0.6912], ["Al", 0.48, 0.5168, 0.6515], ["O", 0.6159, 0.4877, 0.4625], ["Al", 0.9448, 0.8473, 0.911], ["Al", 0.1659, 0.4575, 0.7552], ["O", 0.1007, 0.0402, 0.7208], ["Mg", 0.813, 0.0913, 0.9007], ["Mg", 0.3204, 0.3089, 0.6276], ["O", 0.7454, 0.5401, 0.8606], ["O", 0.7694, 0.4124, 0.6162], ["O", 0.4951, 0.9815, 0.8089], ["Mg", 0.0901, 0.1057, 0.9257], ["Mg", 0.0118, 0.7286, 0.6075], ["Mg", 0.6618, 0.41, 0.8887], ["Mg", 0.7711, 0.4165, 0.4966], ["O", 0.6752, 0.8241, 0.8158], ["O", 0.3935, 0.3764, 0.4516], ["O", 0.3624, 0.2079, 0.6841], ["Al", 0.2092, 0.1475, 0.701], ["O", 0.7934, 0.2499, 0.4736], ["Mg", 0.9378, 0.0545, 0.7475], ["Mg", 0.1557, 0.6788, 0.524], ["Mg", 0.8486, 0.8553, 0.6662], ["O", 0.2935, 0.68, 0.567], ["O", 0.5757, 0.0084, 0.5352], ["Mg", 0.6124, 0.4351, 0.5804], ["Al", 0.435, 0.4951, 0.8492], ["O", 0.8012, 0.007, 0.954], ["Al", 0.8695, 0.5005, 0.648], ["Al", 0.0626, 0.3413, 0.683], ["Al", 0.0443, 0.413, 0.5757], ["O", 0.8389, 0.0186, 0.5296], ["O", 0.0899, 0.0742, 0.5578], ["O", 0.205, 0.3963, 0.5736], ["O", 0.0807, 0.4991, 0.7083], ["Al", 0.5568, 0.9255, 0.6503], ["O", 0.5444, 0.7758, 0.8847], ["O", 0.3903, 0.213, 0.7907], ["O", 0.5724, 0.0757, 0.6328], ["O", 0.5375, 0.3631, 0.7488], ["O", 0.8666, 0.1691, 0.6192], ["O", 0.9829, 0.9974, 0.8884], ["O", 0.9209, 0.5119, 0.4791], ["Al", 0.7646, 0.5328, 0.8056], ["O", 0.0352, 0.4667, 0.8852], ["O", 0.7024, 0.0036, 0.8668], ["O", 0.3093, 0.3848, 0.8648], ["O", 0.4353, 0.6016, 0.8029], ["O", 0.8667, 0.6533, 0.6314], ["O", 0.6282, 0.1086, 0.448], ["O", 0.2336, 0.6117, 0.8606], ["Mg", 0.8826, 0.6296, 0.5315], ["O", 0.3233, 0.745, 0.7228], ["Al", 0.5432, 0.2758, 0.7968], ["Al", 0.1706, 0.469, 0.8514], ["O", 0.3254, 0.0031, 0.7382], ["Al", 0.5106, 0.527, 0.7524], ["O", 0.2094, 0.0625, 0.8156], ["O", 0.2428, 0.7928, 0.4821], ["O", 0.0446, 0.8133, 0.5407], ["Al", 0.9824, 0.3142, 0.8928], ["O", 0.3857, 0.2266, 0.5727], ["Mg", 0.378, 0.4025, 0.9247], ["Mg", 0.2578, 0.1301, 0.5493], ["O", 0.5371, 0.579, 0.6983], ["O", 0.807, 0.3792, 0.7894], ["O", 0.8207, 0.5102, 0.7009], ["O", 0.9621, 0.9092, 0.6153], ["O", 0.5631, 0.6915, 0.9741], ["O", 0.2526, 0.4961, 0.952], ["O", 0.8814, 0.8781, 0.4436], ["Mg", 0.1528, 0.9338, 0.5138], ["Mg", 0.1289, 0.7465, 0.8299], ["O", 0.9376, 0.3131, 0.55], ["O", 0.8314, 0.2657, 0.8747], ["O", 0.8105, 0.7821, 0.5574], ["Al", 0.3009, 0.6702, 0.7738], ["Al", 0.8127, 0.2842, 0.5865], ["Mg", 0.2311, 0.2423, 0.8296], ["Mg", 0.7121, 0.6963, 0.6024], ["Mg", 0.4739, 0.7999, 0.8277], ["Al", 0.0449, 0.0441, 0.8338], ["O", 0.6792, 0.8283, 0.6409], ["O", 0.7278, 0.5397, 0.5406], ["O", 0.1444, 0.3886, 0.8048], ["O", 0.5507, 0.9246, 0.7077], ["Mg", 0.029, 0.0849, 0.6187], ["O", 0.0256, 0.9, 0.8032], ["Mg", 0.6961, 0.8718, 0.5237], ["Mg", 0.7632, 0.3597, 0.7282], ["Mg", 0.6097, 0.6401, 0.9187], ["O", 0.3261, 0.5003, 0.7429]]}, "definitions": "The barrier for holes is the channel's valence edge less the insulator's, and that for electrons is the insulator's conduction edge less the channel's. By our own rule, the glass's valence edge passes over one filled level for every 20 anions, which in oxides usually puts it 0.2 to 0.7 eV under the highest, and with nitrogen can put it further. Its conduction edge passes over up to as many empty levels that are spread over fewer than ten atoms.", "run_times": ["r²SCAN and HSE06 on the channel's crystal in our DFT code (8 atoms): 26 s on 16 vCPUs (Intel Xeon).", "melt, quench and vibrations of the glass with PET-MAD, 6 runs (132 atoms): 1,480 to 3,333 s each on 4 vCPUs (AMD EPYC, Intel Xeon).", "r²SCAN relaxation of the glass in our DFT code, 6 runs (132 atoms): 103 to 296 s each on 16 vCPUs (AMD EPYC).", "levels of the glass in our DFT code, once with HSE06 and twice with dielectric-dependent PBE0, 6 runs (132 atoms): 271 to 443 s each on 16 vCPUs (AMD EPYC).", "melt and quench of the insulator on the channel with PET-MAD, 10 runs (247 atoms): 664 to 3,543 s each on 16 vCPUs (AMD EPYC, Intel Xeon).", "r²SCAN relaxation of the stack in our DFT code, 10 runs (247 atoms): 98 to 469 s each on 16 vCPUs (AMD EPYC, Intel Xeon)."]}